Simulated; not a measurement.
{"formula": "Na2Tm2B2TeO10", "space_group": "P2_1/c", "property": "refractive index and optical absorption", "method": {"name": "r²SCAN by independent particles, moved to HSE06's gap, without excitons, local fields, phonons or spin–orbit coupling", "program": "our DFT code"}, "notes": ["If p, d or f levels of Te form a band edge, spin–orbit coupling mixes them, which can brighten a weak or forbidden transition, though not one that parity forbids, and can shrink the spread between polarisations. The 4f electrons of Tm are held in the core, so every transition from or to them is missing, and the real crystal can absorb light below these onsets.", "The remaining notes are on the crystal's structure and ground state.", "Tm is calculated as trivalent, with its 4f electrons held in the core, so their moment and levels are left out. Its PAW file is pslibrary's, regenerated with an added f projector that was set by agreement with VASP.", "Tm's empty 4f level may really lie below the conduction band, and narrow the gap.", "The gap in r²SCAN is usually too narrow, unless a real 4f level lies inside it.", "The ground state's values with spin–orbit coupling are our DFT code's without it, plus the changes that VASP finds in r²SCAN, since our DFT code can't add it with our PAW files that hold 4f electrons in the core."], "values": {"refractive_index_at_long_wavelengths": 1.75, "electronic_permittivity": 3.06, "refractive_index_at_589_nm": 1.77, "refractive_index_at_589_nm_by_polarisation": {"at 5° from c": 1.76, "along b": 1.77, "nearly perpendicular to the bc plane": 1.78}, "birefringence_at_long_wavelengths": 0.018, "birefringence_at_589_nm": 0.019, "abbe_number": 52, "onset_of_direct_absorption_at_1_per_μm_eV": 5.58, "onset_above_band_gap_eV": 0.5, "onset_of_direct_absorption_at_10_per_μm_eV": 5.97, "direct_absorption_at_589_nm_per_μm": 0, "efficiency_of_an_ideal_solar_cell_0.5_μm_thick_by_direct_absorption_percent": 0.0}, "structure": {"cell": {"a": 6.253, "b": 9.816, "c": 6.658, "beta": 103.54}, "sites": [["Na", "4e", 0.4153, 0.1108, 0.83], ["Tm", "4e", 0.1264, 0.6664, 0.0225], ["B", "4e", 0.3373, 0.0999, 0.3725], ["Te", "2a", 0, 0, 0], ["O", "4e", 0.0041, 0.1516, 0.8211], ["O", "4e", 0.1621, 0.6168, 0.3623], ["O", "4e", 0.1959, 0.0611, 0.4904], ["O", "4e", 0.2915, 0.0629, 0.1614], ["O", "4e", 0.4778, 0.6715, 0.0521]], "relaxed_in": "r²SCAN", "starting_structure": "a measured one from the Crystallography Open Database"}, "ground_state": {"method": "r²SCAN", "program": "our DFT code", "energy_above_hull_meV_per_atom": 0, "magnetic_order_without_4f_moments": "none"}, "notes_on_the_results": {"notes": ["Every transition is moved up by 1.15 eV, which makes the least direct gap 5.12 eV, as in HSE06. The band gap in HSE06 is 5.08 eV, and without phonons nothing is absorbed between the two.", "The transition across r²SCAN's least direct gap, at Γ, is weak: its Kane energy 2|p|²/m is 0.02 eV, as a mean over polarisations. That is summed over the 2 transitions within about 0.03 eV of the lowest. The first transition at that point whose mean Kane energy is 1 eV or more lies 0.53 eV higher.", "Direct absorption that is under 1 per μm, but can still matter in a thick piece, begins at the least direct gap of 5.12 eV.", "Some polarisation reaches 1 per μm at 5.51 eV, and at 5.68 eV all of them do, a spread of 0.18 eV. The first polarisation lies at 52° from c and the last along b, 90° apart.", "Up to 12 eV, the mean ε₂, smoothed, has peaks of 1.3 at 6.3 eV, 0.77 at 7.5 eV, 4.3 at 9.6 eV and 4.6 at 11.0 eV.", "The onsets share the error of HSE06's gap. In our tests on crystals other than halides to which it gave 4 to 6 eV, HSE06 missed 14 measured band gaps by 0.4 eV on average, nearly always too narrow, and 28 edges of absorption by as much, either way."], "on_the_method": {"known_error": "We have no test with 4f electrons held in the core, and in our tests on 54 other crystals with direct gaps over 1.2 eV, it missed the refractive index measured below the gap by 3% on average."}}, "run_times": {"this_property": ["Our DFT code, HSE06 single point with band energies (34 atoms, 12 k-points, bands at 6 k-points): 3.0 min on 16 vCPUs (AMD EPYC).", "Our DFT code, r²SCAN single point with independent-particle optics, 2 runs (34 atoms, 48 k-points): 20 s (1 k-point for the optics, 75 empty bands) and 4.0 min (111 empty bands) on 16 vCPUs (AMD EPYC).", "Together these used 1.9 vCPU-hours."]}}